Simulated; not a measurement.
{"series": "A molecule breaks one of a surface atom's bonds (the etchant: HF; the surface: Si₀.₅Ge₀.₅(100)-(2×1), with one H on each dimer atom; the site: 1; the bond: to *Ge (a back bond); the atom's end groups: F; the atom's bonds to the solid: 3)", "what_changes": "the proton's relay", "about": "These values are gathered from the members' own records, and the series may have further members that aren't given here. A pair of members is compared in the methods that have both. The methods disagree on it if two put it in opposite orders, each by more than any stated margin, and it's otherwise too close to tell if one is within that margin. Signs are counted likewise. A percentage is null where the mean size is within the margin. Agreement between methods doesn't show that they're right.", "quantities": [{"quantity": "the barrier from the lowest earlier minimum on the surface to the saddle, in eV", "methods_and_checks": ["Plane-wave PAW DFT on slabs in the DFT code, with no zero-point terms. A learned potential proposed the structures, r²SCAN+rVV10 converged them, and any other method is a single point on those. Where 17 saddles from the same search were set against experiments, mostly for small molecules on silicon and metals, r²SCAN+rVV10's energy from the gas was off by 0.38 eV on average (70% of their mean size), and too low in 16. Against seven measured activation energies of eliminations from silanes, halodisilanes and germanes in the gas, r²SCAN+rVV10 with zero-point terms was off by 0.18 eV on average (8%), and missed our mark on the changes between like reactions (0.28 eV off, or about 100% of their mean size). On those molecules ωB97M-V (7%) and CCSD(T) (5%) met our marks. The highest step of one atom's removal didn't predict the measured activation energies of eight whole etches of Si and SiO₂, and missed our mark. Three of those, all by halogens or their atoms, had a stage for which no path to a stable product was found, and the other five were off by 0.8 eV on average (about 80%). RPBE has no dispersion term, so can put a state that dispersion binds, as it does a large adsorbed molecule, far too high. The methods' agreement is therefore also counted without it."], "members": [{"member": "H₂O", "note": "Its own record lists a doubt.", "r²SCAN+rVV10": 1.57, "HSE06-D3(BJ)": 1.79, "rev-vdW-DF2": 1.53, "RPBE": 1.81, "ωB97M-V": 1.85}, {"member": "none", "note": "Its own record lists a doubt.", "r²SCAN+rVV10": 1.7, "HSE06-D3(BJ)": 1.87, "rev-vdW-DF2": 1.62, "RPBE": 1.68, "ωB97M-V": 1.93}], "agreement": {"margin": 0.03, "all methods but RPBE": {"on_each_member's_sign": {"agree": 2, "disagree": 0}, "on_each_pair's_order": {"agree": 1, "disagree": 0}}, "all methods": {"on_each_member's_sign": {"agree": 2, "disagree": 0}, "on_each_pair's_order": {"agree": 0, "disagree": 1}}, "HSE06-D3(BJ) against r²SCAN+rVV10": {"on_each_member's_sign": {"agree": 2, "disagree": 0}, "on_each_pair's_order": {"agree": 1, "disagree": 0}, "mean_difference": 0.195, "mean_absolute_difference_as_percent_of_the_mean_size": 11.9, "mean_absolute_difference_in_changes_between_members_as_percent_of_their_mean_size": 38.5}, "rev-vdW-DF2 against r²SCAN+rVV10": {"on_each_member's_sign": {"agree": 2, "disagree": 0}, "on_each_pair's_order": {"agree": 1, "disagree": 0}, "mean_difference": -0.06, "mean_absolute_difference_as_percent_of_the_mean_size": 3.7, "mean_absolute_difference_in_changes_between_members_as_percent_of_their_mean_size": 30.8}, "ωB97M-V against r²SCAN+rVV10": {"on_each_member's_sign": {"agree": 2, "disagree": 0}, "on_each_pair's_order": {"agree": 1, "disagree": 0}, "mean_difference": 0.255, "mean_absolute_difference_as_percent_of_the_mean_size": 15.6, "mean_absolute_difference_in_changes_between_members_as_percent_of_their_mean_size": 38.5}, "RPBE against r²SCAN+rVV10": {"on_each_member's_sign": {"agree": 2, "disagree": 0}, "on_each_pair's_order": {"agree": 0, "disagree": 1}, "mean_difference": 0.11, "mean_absolute_difference_as_percent_of_the_mean_size": 8.0, "mean_absolute_difference_in_changes_between_members_as_percent_of_their_mean_size": 200.0}}}, {"quantity": "the largest rise on the whole way from the reactants to the products, any desorption included, in eV", "methods_and_checks": ["Plane-wave PAW DFT on slabs in the DFT code, with no zero-point terms. A learned potential proposed the structures, r²SCAN+rVV10 converged them, and any other method is a single point on those. Where 17 saddles from the same search were set against experiments, mostly for small molecules on silicon and metals, r²SCAN+rVV10's energy from the gas was off by 0.38 eV on average (70% of their mean size), and too low in 16. Against seven measured activation energies of eliminations from silanes, halodisilanes and germanes in the gas, r²SCAN+rVV10 with zero-point terms was off by 0.18 eV on average (8%), and missed our mark on the changes between like reactions (0.28 eV off, or about 100% of their mean size). On those molecules ωB97M-V (7%) and CCSD(T) (5%) met our marks. The highest step of one atom's removal didn't predict the measured activation energies of eight whole etches of Si and SiO₂, and missed our mark. Three of those, all by halogens or their atoms, had a stage for which no path to a stable product was found, and the other five were off by 0.8 eV on average (about 80%). RPBE has no dispersion term, so can put a state that dispersion binds, as it does a large adsorbed molecule, far too high. The methods' agreement is therefore also counted without it."], "members": [{"member": "H₂O", "note": "Its own record lists a doubt.", "r²SCAN+rVV10": 1.57, "HSE06-D3(BJ)": 1.79, "rev-vdW-DF2": 1.53, "RPBE": 1.81, "ωB97M-V": 1.85}, {"member": "none", "note": "Its own record lists a doubt.", "r²SCAN+rVV10": 1.7, "HSE06-D3(BJ)": 1.87, "rev-vdW-DF2": 1.62, "RPBE": 1.68, "ωB97M-V": 1.93}], "agreement": {"margin": 0.03, "all methods but RPBE": {"on_each_member's_sign": {"agree": 2, "disagree": 0}, "on_each_pair's_order": {"agree": 1, "disagree": 0}}, "all methods": {"on_each_member's_sign": {"agree": 2, "disagree": 0}, "on_each_pair's_order": {"agree": 0, "disagree": 1}}, "HSE06-D3(BJ) against r²SCAN+rVV10": {"on_each_member's_sign": {"agree": 2, "disagree": 0}, "on_each_pair's_order": {"agree": 1, "disagree": 0}, "mean_difference": 0.195, "mean_absolute_difference_as_percent_of_the_mean_size": 11.9, "mean_absolute_difference_in_changes_between_members_as_percent_of_their_mean_size": 38.5}, "rev-vdW-DF2 against r²SCAN+rVV10": {"on_each_member's_sign": {"agree": 2, "disagree": 0}, "on_each_pair's_order": {"agree": 1, "disagree": 0}, "mean_difference": -0.06, "mean_absolute_difference_as_percent_of_the_mean_size": 3.7, "mean_absolute_difference_in_changes_between_members_as_percent_of_their_mean_size": 30.8}, "ωB97M-V against r²SCAN+rVV10": {"on_each_member's_sign": {"agree": 2, "disagree": 0}, "on_each_pair's_order": {"agree": 1, "disagree": 0}, "mean_difference": 0.255, "mean_absolute_difference_as_percent_of_the_mean_size": 15.6, "mean_absolute_difference_in_changes_between_members_as_percent_of_their_mean_size": 38.5}, "RPBE against r²SCAN+rVV10": {"on_each_member's_sign": {"agree": 2, "disagree": 0}, "on_each_pair's_order": {"agree": 0, "disagree": 1}, "mean_difference": 0.11, "mean_absolute_difference_as_percent_of_the_mean_size": 8.0, "mean_absolute_difference_in_changes_between_members_as_percent_of_their_mean_size": 200.0}}}, {"quantity": "the saddle's energy from the gas, in eV", "methods_and_checks": ["Plane-wave PAW DFT on slabs in the DFT code, with no zero-point terms. A learned potential proposed the structures, r²SCAN+rVV10 converged them, and any other method is a single point on those. Where 17 saddles from the same search were set against experiments, mostly for small molecules on silicon and metals, r²SCAN+rVV10's energy from the gas was off by 0.38 eV on average (70% of their mean size), and too low in 16. Against seven measured activation energies of eliminations from silanes, halodisilanes and germanes in the gas, r²SCAN+rVV10 with zero-point terms was off by 0.18 eV on average (8%), and missed our mark on the changes between like reactions (0.28 eV off, or about 100% of their mean size). On those molecules ωB97M-V (7%) and CCSD(T) (5%) met our marks. The highest step of one atom's removal didn't predict the measured activation energies of eight whole etches of Si and SiO₂, and missed our mark. Three of those, all by halogens or their atoms, had a stage for which no path to a stable product was found, and the other five were off by 0.8 eV on average (about 80%). RPBE has no dispersion term, so can put a state that dispersion binds, as it does a large adsorbed molecule, far too high. The methods' agreement is therefore also counted without it."], "members": [{"member": "H₂O", "note": "Its own record lists a doubt.", "r²SCAN+rVV10": 0.51, "HSE06-D3(BJ)": 0.84, "rev-vdW-DF2": 0.56, "RPBE": 1.39, "ωB97M-V": 0.86}, {"member": "none", "note": "Its own record lists a doubt.", "r²SCAN+rVV10": 1.15, "HSE06-D3(BJ)": 1.39, "rev-vdW-DF2": 1.12, "RPBE": 1.49, "ωB97M-V": 1.39}], "agreement": {"margin": 0.03, "all methods but RPBE": {"on_each_member's_sign": {"agree": 2, "disagree": 0}, "on_each_pair's_order": {"agree": 1, "disagree": 0}}, "all methods": {"on_each_member's_sign": {"agree": 2, "disagree": 0}, "on_each_pair's_order": {"agree": 1, "disagree": 0}}, "HSE06-D3(BJ) against r²SCAN+rVV10": {"on_each_member's_sign": {"agree": 2, "disagree": 0}, "on_each_pair's_order": {"agree": 1, "disagree": 0}, "mean_difference": 0.285, "mean_absolute_difference_as_percent_of_the_mean_size": 34.3, "mean_absolute_difference_in_changes_between_members_as_percent_of_their_mean_size": 14.1}, "rev-vdW-DF2 against r²SCAN+rVV10": {"on_each_member's_sign": {"agree": 2, "disagree": 0}, "on_each_pair's_order": {"agree": 1, "disagree": 0}, "mean_difference": 0.01, "mean_absolute_difference_as_percent_of_the_mean_size": 4.8, "mean_absolute_difference_in_changes_between_members_as_percent_of_their_mean_size": 12.5}, "ωB97M-V against r²SCAN+rVV10": {"on_each_member's_sign": {"agree": 2, "disagree": 0}, "on_each_pair's_order": {"agree": 1, "disagree": 0}, "mean_difference": 0.295, "mean_absolute_difference_as_percent_of_the_mean_size": 35.5, "mean_absolute_difference_in_changes_between_members_as_percent_of_their_mean_size": 17.2}, "RPBE against r²SCAN+rVV10": {"on_each_member's_sign": {"agree": 2, "disagree": 0}, "on_each_pair's_order": {"agree": 1, "disagree": 0}, "mean_difference": 0.61, "mean_absolute_difference_as_percent_of_the_mean_size": 73.5, "mean_absolute_difference_in_changes_between_members_as_percent_of_their_mean_size": 84.4}}}, {"quantity": "the adsorption energy, in eV", "methods_and_checks": ["Plane-wave PAW DFT on slabs in the DFT code, with no zero-point terms. A learned potential proposed the structures, r²SCAN+rVV10 converged them, and any other method is a single point on those. Where 17 saddles from the same search were set against experiments, mostly for small molecules on silicon and metals, r²SCAN+rVV10's energy from the gas was off by 0.38 eV on average (70% of their mean size), and too low in 16. Against seven measured activation energies of eliminations from silanes, halodisilanes and germanes in the gas, r²SCAN+rVV10 with zero-point terms was off by 0.18 eV on average (8%), and missed our mark on the changes between like reactions (0.28 eV off, or about 100% of their mean size). On those molecules ωB97M-V (7%) and CCSD(T) (5%) met our marks. The highest step of one atom's removal didn't predict the measured activation energies of eight whole etches of Si and SiO₂, and missed our mark. Three of those, all by halogens or their atoms, had a stage for which no path to a stable product was found, and the other five were off by 0.8 eV on average (about 80%). RPBE has no dispersion term, so can put a state that dispersion binds, as it does a large adsorbed molecule, far too high. The methods' agreement is therefore also counted without it."], "members": [{"member": "H₂O", "note": "Its own record lists a doubt.", "r²SCAN+rVV10": -1.06, "HSE06-D3(BJ)": -0.95, "rev-vdW-DF2": -0.97, "RPBE": -0.42, "ωB97M-V": -1.0}, {"member": "none", "note": "Its own record lists a doubt.", "r²SCAN+rVV10": -0.55, "HSE06-D3(BJ)": -0.48, "rev-vdW-DF2": -0.5, "RPBE": -0.2, "ωB97M-V": -0.53}], "agreement": {"margin": 0.03, "all methods but RPBE": {"on_each_member's_sign": {"agree": 2, "disagree": 0}, "on_each_pair's_order": {"agree": 1, "disagree": 0}}, "all methods": {"on_each_member's_sign": {"agree": 2, "disagree": 0}, "on_each_pair's_order": {"agree": 1, "disagree": 0}}, "HSE06-D3(BJ) against r²SCAN+rVV10": {"on_each_member's_sign": {"agree": 2, "disagree": 0}, "on_each_pair's_order": {"agree": 1, "disagree": 0}, "mean_difference": 0.09, "mean_absolute_difference_as_percent_of_the_mean_size": 11.2, "mean_absolute_difference_in_changes_between_members_as_percent_of_their_mean_size": 7.8}, "rev-vdW-DF2 against r²SCAN+rVV10": {"on_each_member's_sign": {"agree": 2, "disagree": 0}, "on_each_pair's_order": {"agree": 1, "disagree": 0}, "mean_difference": 0.07, "mean_absolute_difference_as_percent_of_the_mean_size": 8.7, "mean_absolute_difference_in_changes_between_members_as_percent_of_their_mean_size": 7.8}, "ωB97M-V against r²SCAN+rVV10": {"on_each_member's_sign": {"agree": 2, "disagree": 0}, "on_each_pair's_order": {"agree": 1, "disagree": 0}, "mean_difference": 0.04, "mean_absolute_difference_as_percent_of_the_mean_size": 5.0, "mean_absolute_difference_in_changes_between_members_as_percent_of_their_mean_size": 7.8}, "RPBE against r²SCAN+rVV10": {"on_each_member's_sign": {"agree": 2, "disagree": 0}, "on_each_pair's_order": {"agree": 1, "disagree": 0}, "mean_difference": 0.495, "mean_absolute_difference_as_percent_of_the_mean_size": 61.5, "mean_absolute_difference_in_changes_between_members_as_percent_of_their_mean_size": 56.9}}}, {"quantity": "the reaction energy, in eV", "methods_and_checks": ["Plane-wave PAW DFT on slabs in the DFT code, with no zero-point terms. A learned potential proposed the structures, r²SCAN+rVV10 converged them, and any other method is a single point on those. Where 17 saddles from the same search were set against experiments, mostly for small molecules on silicon and metals, r²SCAN+rVV10's energy from the gas was off by 0.38 eV on average (70% of their mean size), and too low in 16. Against seven measured activation energies of eliminations from silanes, halodisilanes and germanes in the gas, r²SCAN+rVV10 with zero-point terms was off by 0.18 eV on average (8%), and missed our mark on the changes between like reactions (0.28 eV off, or about 100% of their mean size). On those molecules ωB97M-V (7%) and CCSD(T) (5%) met our marks. The highest step of one atom's removal didn't predict the measured activation energies of eight whole etches of Si and SiO₂, and missed our mark. Three of those, all by halogens or their atoms, had a stage for which no path to a stable product was found, and the other five were off by 0.8 eV on average (about 80%). RPBE has no dispersion term, so can put a state that dispersion binds, as it does a large adsorbed molecule, far too high. The methods' agreement is therefore also counted without it. A relay comes back unchanged, so it can't change this energy. Any differences here only show which forms of the surface and the product each case's search found."], "members": [{"member": "H₂O", "note": "Its own record lists a doubt.", "r²SCAN+rVV10": -0.07, "HSE06-D3(BJ)": 0.16, "rev-vdW-DF2": 0.02, "RPBE": 0.35, "ωB97M-V": -0.02}, {"member": "none", "note": "Its own record lists a doubt.", "r²SCAN+rVV10": -0.07, "HSE06-D3(BJ)": 0.16, "rev-vdW-DF2": 0.02, "RPBE": 0.35, "ωB97M-V": -0.02}], "agreement": {"margin": 0.03, "all methods but RPBE": {"on_each_member's_sign": {"agree": 0, "disagree": 2}, "on_each_pair's_order": {"agree": 0, "disagree": 0, "too_close_to_tell": 1}}, "all methods": {"on_each_member's_sign": {"agree": 0, "disagree": 2}, "on_each_pair's_order": {"agree": 0, "disagree": 0, "too_close_to_tell": 1}}, "HSE06-D3(BJ) against r²SCAN+rVV10": {"on_each_member's_sign": {"agree": 0, "disagree": 2}, "on_each_pair's_order": {"agree": 0, "disagree": 0, "too_close_to_tell": 1}, "mean_difference": 0.23, "mean_absolute_difference_as_percent_of_the_mean_size": 328.6, "mean_absolute_difference_in_changes_between_members_as_percent_of_their_mean_size": null}, "rev-vdW-DF2 against r²SCAN+rVV10": {"on_each_member's_sign": {"agree": 0, "disagree": 0, "too_close_to_tell": 2}, "on_each_pair's_order": {"agree": 0, "disagree": 0, "too_close_to_tell": 1}, "mean_difference": 0.09, "mean_absolute_difference_as_percent_of_the_mean_size": 128.6, "mean_absolute_difference_in_changes_between_members_as_percent_of_their_mean_size": null}, "ωB97M-V against r²SCAN+rVV10": {"on_each_member's_sign": {"agree": 0, "disagree": 0, "too_close_to_tell": 2}, "on_each_pair's_order": {"agree": 0, "disagree": 0, "too_close_to_tell": 1}, "mean_difference": 0.05, "mean_absolute_difference_as_percent_of_the_mean_size": 71.4, "mean_absolute_difference_in_changes_between_members_as_percent_of_their_mean_size": null}, "RPBE against r²SCAN+rVV10": {"on_each_member's_sign": {"agree": 0, "disagree": 2}, "on_each_pair's_order": {"agree": 0, "disagree": 0, "too_close_to_tell": 1}, "mean_difference": 0.42, "mean_absolute_difference_as_percent_of_the_mean_size": 600.0, "mean_absolute_difference_in_changes_between_members_as_percent_of_their_mean_size": null}}}]}